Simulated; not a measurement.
{"formula": "Mg3Pd3Zn2", "space_group": "Immm", "property": "optical response and colour of a metal", "method": {"name": "r²SCAN", "program": "dft", "known_error": "In our tests on 21 metals, its reflectance near 633 nm missed the measured one by 4 percentage points in the median, but by 19 to 28 in copper, TiN and AuAl₂, and in an earlier test by 38 in VN."}, "notes": ["The spectrum is that of independent particles, without local fields or spin–orbit coupling. The free electrons' damping isn't calculated, but taken as 0.1 eV. The transitions between bands are smeared by 0.1 eV, and their lifetimes, which would smooth peaks and dips, are left out.", "A reflectance is a flat surface's at normal incidence, and the colour is that of its mirror reflection in daylight. They and ε are means over polarisations. The film is free-standing and has that mean ε, and the sunlight is AM1.5G. The sphere is far smaller than the wavelength, and a value for a range is a mean over photon energy.", "The lowest plasmon is taken as the first energy at which ε₁ rises through zero with an ε₂ under 2, or under 5 if that zero is sharp. The strongest peak of energy loss can lie far higher. Over 8 eV ε₁ often grazes zero, so the plasmon can be many eV wide, and another zero could have counted. Its energy hasn't been tested against measurement."], "values": {"unscreened_plasma_energy_of_free_electrons_eV": 6.05, "least_unscreened_plasma_energy_over_polarisations_eV": 4.78, "polarisation_of_plasmon_and_onset": "along a", "lowest_plasmon_eV": 13.98, "interband_onset_eV": null, "reflectance_percent": {"450 nm": 57, "550 nm": 69, "633 nm": 77, "650 nm": 78}, "permittivity_at_633_nm": {"ε1": -15, "ε2": 11}, "interband_ε2": {"0.5 eV": 72, "0.75 eV": 65, "1 eV": 42, "1.25 eV": 29, "1.5 eV": 19, "2 eV": 9.8, "3 eV": 7.1, "5 eV": 4.7}, "plasmonic_quality_−ε1/ε2_at_633_nm": 1.4, "colour_CIELAB": {"L*": 87, "a*": 3, "b*": 11, "C*": 11}, "sunlight_absorbed_by_an_opaque_piece_percent": 26, "daylight_through_a_10_nm_film_percent": 37, "width_of_hyperbolic_range_eV": 0.0, "absorption_of_a_small_sphere_in_water_um2_per_um3": {"400 to 700 nm": 25, "700 to 1350 nm": 2.7}, "mean_interband_ε2_from_800_to_2500_nm": 44}, "structure": {"cell": {"a": 3.521, "b": 4.123, "c": 16.914}, "sites": [["Mg", "2a", 0, 0, 0], ["Mg", "4j", 0.5, 0, 0.3754], ["Pd", "2c", 0.5, 0.5, 0], ["Pd", "4j", 0.5, 0, 0.133], ["Zn", "4i", 0, 0, 0.2487]], "relaxed_in": "r²SCAN", "starting_structure": "a calculated one from the Alexandria database"}, "ground_state": {"method": "r²SCAN", "program": "dft", "energy_above_hull_meV_per_atom": 22, "magnetic_order": "none"}, "notes_on_the_results": {"notes": ["The DFT code found the electrons' ground state again for the spectrum, with its own PAW datasets, at the structure that an earlier build had relaxed. The spectrum's ε₁ includes, at each photon energy, the part from the empty bands above those that are summed, and from the atoms' cores where their datasets allow that.", "The free electrons' plasma energy is 6.05 eV (7.1 along a, 6.1 along b and 4.8 along c). The plasmon is given for light polarised along a, where the crystal conducts best. That polarisation's ε₁ first rises through zero at 9.18 eV, but with an ε₂ of 2.0 that is too damped to count as a plasmon. With such a loss a zero counts only if its width is under a fifth of its energy, and this one's width is more than that energy. The lowest zero that is sharp, or has little loss, is the plasmon at 13.98 eV.", "For light polarised along a, the ε₂ of the transitions between bands is already over 1 at 0.3 eV, the lowest energy that is looked at, so no onset is given. A clear window, in which it stays under 1 just above the plasmon, is looked for only where the plasmon lies under 5 eV.", "At 633 nm, by axis, ε is −15 + 6.0i along a, −15 + 11i along b and −14 + 15i along c. Depending on the polarisation, it reflects 84% along a, 76% along b and 71% along c, a contrast of 13 points.", "The absorption of a small sphere of it in water has no strong, clear peak between 0.5 and 5 eV, but rises to 109 μm² per μm³ by 5 eV. The sphere's plasmon needs ε₁ near −3.5 and a small ε₂."]}, "run_times": {"this_property": ["r²SCAN single point with independent-particle optics (8 atoms, 512 k-points, 53 empty bands, k·p interpolation between the k-points): 30 s on 16 vCPUs (Intel Xeon)."]}}